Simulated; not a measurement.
{"formula": "CuGeO3", "space_group": "C2/m", "property": "altermagnetism and spin splitting", "method": {"name": "r²SCAN+U+rVV10 (U = 3 eV on Cu)", "program": "dft", "known_error": "Its classing of a given order agreed with a second analysis for all 137 antiferromagnets in our tests, so it is as sure as the calculated order and structure."}, "notes": ["These values belong to the calculated collinear order, which may well not be the real one, and another order would have others.", "The remaining notes are on the crystal's structure and ground state.", "In our tests on ten oxides and oxychlorides of divalent Cu, the gap in r²SCAN with a U missed measured ones by 0.4 eV on average, and was from 1.0 too narrow to 0.4 too wide.", "r²SCAN+U+rVV10 can choose the wrong magnetic order, or give one to a crystal that really has none."], "values": {"is_altermagnet": false, "largest_spin_moment_within_a_sphere_μB": 0.72}, "structure": {"cell": {"a": 11.325, "b": 2.972, "c": 6.784, "beta": 101.43}, "sites": [["Cu", "4i", 0.1221, 0, 0.421], ["Ge", "4i", 0.3873, 0, 0.1722], ["O", "4i", 0.1489, 0, 0.9642], ["O", "4i", 0.319, 0, 0.3856], ["O", "4i", 0.4556, 0, 0.7397]], "relaxed_in": "r²SCAN+U+rVV10 (U = 3 eV on Cu)", "starting_structure": "a calculated one from the Alexandria database"}, "ground_state": {"method": "r²SCAN+U+rVV10", "program": "dft", "energy_above_hull_meV_per_atom": 77, "magnetic_order": "antiferromagnetic"}, "notes_on_the_results": {"notes": ["In the calculated order, spins are opposed in all of the Cu–Cu pairs at 2.97 Å and in all at 3.16 Å. The real crystal's pattern can be another.", "It isn't an altermagnet, since a translation takes one spin's atoms to the other's, which makes the two spins' bands the same at every k-point. None of the orders that were searched is one.", "The remaining notes are on the crystal's structure and ground state.", "Another structure of this formula, one from the Materials Project in space group Pmma, lies 33 meV per atom below the crystal."]}}